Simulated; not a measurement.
{"formula": "LaRh3B", "space_group": "Pm-3m", "property": "orbital make-up of the electronic states", "method": {"name": "r²SCAN, with Löwdin's projections of the states", "program": "our DFT code", "known_error": "In our tests on 61 crystals, our DFT code and VASP agreed within 0.05 eV on a centre and 1 point on a share nine times in ten, but another choice of orbitals often changes a share by 10 to 60% of itself, and typically moves a centre by 0.1 eV, or by 0.3 for an early metal's d and 0.7 for a metal's p."}, "notes": ["Our DFT code projects the states on free atoms' orbitals, made orthogonal by Löwdin's method, and our own script averages over energy, so counts and shares are approximate.", "A shell's centre is the mean energy of the middle 80% of its filled states, over all its element's atoms, and its marks are the means around their 10% and 90% points. Its count includes its share of the bonds, so a formally empty shell has one too.", "Energies are from the Fermi level, and states are counted down to −12 eV, or −17 for La 5d and B 2p. A shell may have gaps between its marks, so its centre is a mean and needn't be a level. Weight in a distant band can pull a mark far out, and the centre too.", "Densities of states are of both spins, and are converged to about 5%, except beside narrow peaks and in dips. Those at the Fermi level are averaged over about 0.1 eV, so beside a steep edge they take in its tail.", "The rest of the states lies in shells that aren't named, such as most elements' outer s, or in no orbital, as between the atoms. Most metals' empty p shells aren't projected on, so their neighbours' counts and shares take in part of that weight.", "The d shell of La is wide enough to take in part of the neighbours' states, so its weight in the filled states and at the Fermi level can be too high.", "The f shell of La is empty in the free atom, so its count is mixed in from other states, and its weight in the filled states and at the Fermi level depends much on the projection."], "caution": "The crystal's structure or ground state is in some doubt; see the notes after the results.", "structure": {"cell": {"a": 4.258}, "sites": [["La", "1a", 0, 0, 0], ["Rh", "3c", 0, 0.5, 0.5], ["B", "1b", 0.5, 0.5, 0.5]], "relaxed_in": "r²SCAN", "starting_structure": "a measured one from the Crystallography Open Database"}, "values": {"filled_shells": {"La 5d": {"electrons_per_atom": 2.1, "centre_eV": -2.67, "lower_mark_eV": -4.9, "upper_mark_eV": -0.9}, "La 4f": {"electrons_per_atom": 0.3, "centre_eV": -1.93, "lower_mark_eV": -3.9, "upper_mark_eV": -0.9}, "Rh 4d": {"electrons_per_atom": 8.2, "centre_eV": -2.36, "lower_mark_eV": -4.7, "upper_mark_eV": -0.8}, "B 2p": {"electrons_per_atom": 2.4, "centre_eV": -4.11, "lower_mark_eV": -5.8, "upper_mark_eV": -1.2}}, "states_at_the_fermi_level_per_eV_per_atom": 0.57, "mean_states_per_eV_per_atom_in_ranges_from_the_fermi_level": {"−1.5 to 0 eV": 1.11, "−0.3 to 0 eV": 0.67, "0 to 0.3 eV": 0.44, "0 to 1.5 eV": 0.19}, "shares_at_the_fermi_level_percent": {"Rh 4d": 89, "La 5d": 3, "B 2p": 1, "the rest": 6}, "states_at_the_fermi_level_per_eV_per_atom_of_its_element": {"La 5d": 0.098, "La 4f": 0.008, "Rh 4d": 0.85, "B 2p": 0.04}}, "ground_state": {"method": "r²SCAN", "program": "our DFT code", "energy_above_hull_meV_per_atom": 0, "magnetic_order": "ferromagnetic", "kind_of_order_is_decided_in_this_method": false}, "notes_on_the_results": {"notes": ["Within 1.5 eV of the Fermi level the density of states, per eV and atom and averaged over about 0.1 eV, is highest (2.45) at −1.40 eV. Within 1.5 eV of the Fermi level it is lowest (0.056) at +0.60 eV.", "The remaining notes are on the crystal's structure and ground state.", "The magnetic order is undecided, since the lowest states are too close to rank with confidence. DFT often gives a metal weak moments that the real one lacks, so this one's may not be real."]}, "run_times": {"this_property": ["Our DFT code, r²SCAN single point with density of states (5 atoms, 8×8×8 k-mesh, 16×16×16 k-mesh for the density of states, spin-polarised): 24 s on 4 vCPUs (AMD EPYC)."]}}